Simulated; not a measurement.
{"reaction": "[Au(C₃H₄N₂)(H₂O)]⁺ ⇌ [Au(C₃H₄N₂)(OH)] + H⁺", "what": "Loss of a proton from Au(I) with 1 × pyrazole, at a net charge of +1", "ligand": {"name": "pyrazole", "as_a_neutral_molecule": "C₃H₄N₂", "SMILES_without_its_movable_protons,_and_with_its_donors_numbered": "c1cc[n-:1][n:2]1"}, "about": "An equilibrium in water at 25 °C and infinite dilution, of the sort that decides what wet etches, cleans and polishes dissolve and keep in solution. A complex here has one central atom, and is given in its lowest form found, with whatever number of bound waters that has. Ions and ligands are crossed to fill series, so many of these species would really precipitate, polymerise or react further, or form too slowly to be seen, and none of that is considered.", "series": ["Loss of a proton from M(I) with 1 × pyrazole, at a net charge of +1", "Loss of a proton from Au(I) with 1 × L, at a net charge of +1", "Loss of a proton from Au(I) with n × pyrazole, at a net charge of +1", "Loss of a proton from Au(I) with 1 × pyrazole, at a net charge of q"], "method": {"solvent": "There are two models of the water, both inside a continuum. The fuller one gives each solute 12 explicit outer waters, beyond any that are bound to its centre. The other has no outer waters. The continuum has no hydrogen bonds, and hydrates small or highly charged ions too weakly, so without outer waters a reaction that neutralises charge is often too favourable by many powers of ten.", "structures": "The learned potential OrbMol-v2, with a cheap continuum and corrections from DFT, searched the number of bound waters, the donors, the protons' places, the shape and the conformation. The lowest forms were then relaxed in B3LYP-D4 by PySCF, in C-PCM water with SMD's radii, with def2-SVP on H to F, def2-TZVP on heavier atoms (less the main groups' f functions), and diffuse functions on N, chalcogens and halogens. They were ranked by their free energy in ωB97M-V, the main method, less 8 kJ/mol for each bound water, which is our estimate of its gain from outer waters. The lowest was given outer waters, as were any close second and any likely form with one or two more bound waters, which may last only among outer ones. The lowest of those was then taken, by that method and the potential's vibrations, or by DFT's own where those were in doubt. It's used in every method. The model with no outer waters uses the form from which that cluster was begun, which needn't be its own lowest. Except under its clusters, a species is described below as it is with no outer waters.", "outer_waters": "The learned potential searched about 250 arrangements of the outer waters on that form, and B3LYP-D4 relaxed the whole of the likeliest cluster in which the solute keeps its protons and ligands. Its vibrations are from one-sided differences of DFT's forces, less the potential's estimate of their anharmonic error. A solute X has the chemical potential of X(H₂O)₁₂, less that of (H₂O)₁₂ at a twelfth of the liquid's concentration. One minimum so stands for the liquid's many arrangements. Bound waters may come off as it relaxes, which leaves more than 12 outer ones, and those further ones are subtracted at water's own chemical potential. The solute's conformation isn't searched again among the waters, so it may keep an inner hydrogen bond that they would really open. A free ligand, or an ion with only water's ligands, usually has the mean of two or three independent searches. Any CCSD(T) value with outer waters is ωB97M-V's, plus what CCSD(T) changes in the reaction without them, in which each proton is for this counted as H₃O⁺ less H₂O. There is none if a species has another form among the waters.", "free_energies": "All methods share the terms for nuclear motion: a rigid rotor with B3LYP-D4's unscaled harmonic vibrations, from differences of its forces, with Grimme's free-rotor entropy for modes under about 100 cm⁻¹. Small imaginary wavenumbers, which waters' nearly free turns often give, count as real. The terms include the spin's multiplicity and the symmetry number, which for a complex and its clusters is that of its donors on the nearest ideal polyhedron, halved if it's chiral and its ligand isn't. A linear complex has the whole molecule's, if that is larger. Other forms, conformers and orbital degeneracy aren't counted. Solutes are at 1 mol/L, and water is the pure liquid.", "energies": "Final energies are single points by PySCF, in the def2-TZVPD basis with density fitting, in SMD's continuum of water at 25 °C, with SMD18's radii for Br and I and at least 2 Å for each metal. Elements past Kr have def2's scalar-relativistic core potentials, and there is no other relativity, no spin–orbit coupling and no counterpoise correction. The second continuum is C-PCM, with 1.2 times the van der Waals radii (1.32 Å for H, and at least 2.4 Å for metals) and no surface tensions. The values in a vacuum are on the same structures. There most ions with two or more negative charges don't bind their last electrons, which only the basis holds in. CCSD(T) is a composite estimate of its basis limit in a vacuum, with ωB97M-V's solvation energy added: Hartree–Fock in quadruple zeta, MP2's correlation extrapolated from triple and quadruple zeta (both by PySCF), and Psi4's DLPNO-CCSD(T) less its local MP2 in triple zeta, with its normal cut-offs, but for a tight one on pairs and looser ones on triples. The bases are jun-cc-pV(n+d)Z for H, B to F and Al to Cl, cc-pwCVnZ for the d block, and aug-cc-pwCVnZ less its highest diffuse shell for the heavier p block, with core potentials from Cu on. The d block's outer cores and the heavier p block's d shells are correlated, and other cores are frozen. On 14 small reactions of ours, the local approximation was 0.014 eV (0.6% of their mean size) from canonical CCSD(T) on average, and at most 0.04 eV (3%), and bound every complex a little too weakly.", "water": "With outer waters, a water molecule's chemical potential is the step from (H₂O)₁₂ to (H₂O)₁₃, by the means of about 16 searches of each. Without them, it's that of one molecule in the continuum, at 55.34 mol/L.", "protons": "With outer waters, the proton's chemical potential is calculated, as the step from (H₂O)₁₂ to H⁺(H₂O)₁₂. Without them it isn't calculated: its hydration free energy is −1112.5 kJ/mol, which Tissandier and colleagues derived from measurements (as given by Kelly, Cramer and Truhlar, J. Phys. Chem. B 111, 408).", "properties": "Charges, spins and Wiberg's bond orders are of ωB97M-V's orbitals in SMD, in intrinsic atomic orbitals that are built on the free atoms' Hartree–Fock orbitals. The frontier levels are that calculation's too, where the lowest empty one is often a diffuse state, and the dipole is about the centre of mass.", "tests": "Of 464 species that were searched again with twice the starts, 13 came out over 14 kJ/mol lower with outer waters, which is 2.5 powers of ten in a constant, and 13 as much higher. The largest fall was 25 kJ/mol. Of 925 searches of outer waters on ions that had several, 1 ended over 25 kJ/mol above their middle one, or the lower of two. Such a stray is left out, but wouldn't be noticed in a complex with a ligand, which nearly always has only one. In 189 reactions with no outer waters, ωB97M-V/def2-QZVPPD was 2.9 kJ/mol from the main method on average (4.2% of their free energies' mean size). In 189 reactions with no outer waters, ωB97M-V by Psi4 was 0.9 kJ/mol from the main method on average (1.3% of their free energies' mean size).", "runs": "The runs below include those on rival forms, whose warnings needn't apply to the forms that are used."}, "results": [{"model": "with 12 outer waters", "equation": "[Au(C₃H₄N₂)(H₂O)]⁺ ⇌ [Au(C₃H₄N₂)(OH)] + H⁺", "known_error": "Against 183 pKa values of complexes and oxoacids that were measured, or follow from measured constants, ωB97M-V's values with 12 outer waters were 1.6 powers of ten off on average (26% of their mean size), with a mean error of −0.3. The other methods' average misses were: PBE0-D3(BJ) 2.2, r²SCAN-D4 2.6, CCSD(T) 2.1 (on 81). Between like-charged cases that differ only in the ion or the ligand, the 1548 changes were off by 55% of their measured mean size, and 90% of the 1221 of a power of ten or more had the right sign. Within one oxidation state, the 563 changes were off by 80% of their measured mean size, and 85% of the 362 of a power of ten or more had the right sign. The check of ωB97M-V, whose marks were 2 powers of ten, 50% and 85%, was missed. For the 50 with this case's charges, the mean error was −0.1, with a standard deviation of 2.5. Too few have this ion or this ligand to give an error for those.", "scatter": "Independent searches of one solute's outer waters scatter by about 6 kJ/mol, which here is a standard deviation of about 1.4 in the value.", "pKa": {"ωB97M-V": 6.2, "PBE0-D3(BJ)": 5.2, "r²SCAN-D4": 4.0, "CCSD(T)": 5.0}, "agreement": "The 4 methods agree in sign, and span 2.2, or 35% of ωB97M-V's value. They share the structures and the model of the water, whose errors aren't in that spread."}, {"model": "with no outer waters", "equation": "[Au(C₃H₄N₂)(H₂O)]⁺ ⇌ [Au(C₃H₄N₂)(OH)] + H⁺", "known_error": "Against 184 pKa values of complexes and oxoacids that were measured, or follow from measured constants, ωB97M-V's values with no outer waters were 3.7 powers of ten off on average (61% of their mean size), with a mean error of −1.6. The other methods' average misses were: PBE0-D3(BJ) 3.7, r²SCAN-D4 3.6, LC-ωPBE-D3(BJ) 3.8, CCSD(T) 4.3 (on 98). Between like-charged cases that differ only in the ion or the ligand, the 1583 changes were off by 91% of their measured mean size, and 87% of the 1256 of a power of ten or more had the right sign. Within one oxidation state, the 564 changes were off by 118% of their measured mean size, and 85% of the 363 of a power of ten or more had the right sign. The check of ωB97M-V, whose marks were 2 powers of ten, 50% and 85%, was missed. For the 50 with this case's charges, the mean error was −2.6, with a standard deviation of 3.1. Too few have this ion or this ligand to give an error for those.", "pKa": {"ωB97M-V": 2.7, "PBE0-D3(BJ)": 4.2, "r²SCAN-D4": 2.2, "LC-ωPBE-D3(BJ)": 5.2, "CCSD(T)": 3.2}, "agreement": "The 5 methods agree in sign, and span 3.0, or 111% of ωB97M-V's value. They share the structures and the model of the water, whose errors aren't in that spread.", "in_another_continuum": {"ωB97M-V in C-PCM": 1.4}}], "free_energy's_parts_kJ_per_mol": {"ωB97M-V energy in a vacuum": 1010.3, "ωB97M-V SMD solvation": 169.8, "the protons' cited hydration": -1112.5, "B3LYP-D4 nuclear motion, with spin and symmetry": -51.9, "total with no outer waters": 15.6, "ωB97M-V change to the model with outer waters": 19.5, "total with 12 outer waters": 35.1}, "species": [{"species": "[Au(C₃H₄N₂)(H₂O)]⁺", "spin": "singlet", "coordination_number": 2, "shape": "linear", "opposite_each_other": ["H₂O and ring N of C₃H₄N₂"], "bonds_to_the_centre": [{"donor": "ring N of C₃H₄N₂", "B3LYP-D4_lengths_Å": [2.007], "ωB97M-V_bond_orders": [0.46]}, {"donor": "H₂O", "B3LYP-D4_lengths_Å": [2.082], "ωB97M-V_bond_orders": [0.28]}], "ωB97M-V_charges_e": {"Au": 0.55, "C₃H₄N₂": 0.27, "H₂O": 0.18}, "the_ligands'_movable_protons_are_on": {"ring N": 1}, "most_positive_proton": {"on": "O", "ωB97M-V_charge_e": 0.455, "B3LYP-D4_bond_length_Å": 0.974}, "ωB97M-V_levels_eV": {"highest filled": -9.859, "lowest empty": 0.656}, "ωB97M-V_dipole_D": 3.94, "ωB97M-V_SMD_solvation_energy_kJ_per_mol": -251.7, "CCSD_T1_diagnostic": 0.0136, "B3LYP-D4_zero_point_energy_kJ_per_mol": 259.1, "symmetry_number": 1, "searched": {"relaxations by the learned potential": 176, "constitutions ranked by DFT": 6, "forms that DFT began to relax": 8}, "B3LYP-D4_harmonic_wavenumbers_cm⁻¹": "81 97 98 186 242 270 436 566 576 623 664 754 778 896 918 940 967 1057 1083 1143 1213 1297 1400 1449 1526 1566 1586 3268 3276 3286 3596 3710 3778", "B3LYP-D4_atoms_Å": "Au 0.000 0.000 0.000; C 1.724 1.713 3.366; C 2.501 2.379 2.425; C 2.049 1.916 1.180; N 1.059 1.025 1.362; N 0.875 0.915 2.693; H 1.710 1.748 4.454; H 3.290 3.102 2.612; H 2.378 2.171 0.176; O -1.059 -1.032 -1.466; H 0.166 0.286 3.068; H -0.919 -1.995 -1.433; H -2.022 -0.899 -1.410", "its_clusters_with_outer_waters": [{"hydrogen_bonds_given_to_the_outer_waters": 3, "hydrogen_bonds_taken_from_them": 1, "ωB97M-V_charge_on_them_e": 0.26, "B3LYP-D4_bonds_to_the_centre_Å": {"ring N of C₃H₄N₂": [2.011], "H₂O": [2.059]}, "ωB97M-V_chemical_potential_less_that_with_no_outer_waters_kJ_per_mol": -9.1}], "the_first_cluster's_B3LYP-D4_atoms_Å": "Au 0.000 0.000 0.000; C 2.085 0.471 3.547; C 2.992 1.161 2.747; C 2.442 1.123 1.458; N 1.279 0.450 1.486; N 1.076 0.060 2.759; H 2.085 0.246 4.612; H 3.923 1.630 3.055; H 2.815 1.535 0.523; O -1.315 -0.452 -1.518; H 0.215 -0.470 3.010; H -1.017 -1.276 -2.010; H -2.215 -0.698 -1.112; O -5.049 -2.681 -2.078; H -5.962 -2.451 -2.306; H -5.088 -3.591 -1.675; O -0.167 -3.734 -0.298; H 0.632 -3.239 -0.057; H -0.383 -3.425 -1.208; O -3.546 -1.139 -0.415; H -4.026 -0.410 0.058; H -4.186 -1.619 -0.996; O -2.544 0.378 -3.996; H -3.290 0.983 -3.866; H -2.096 0.340 -3.128; O -4.620 0.854 1.061; H -4.817 1.666 0.571; H -3.815 1.064 1.601; O -5.084 -5.126 -0.940; H -4.647 -5.093 -0.049; H -4.574 -5.776 -1.448; O -2.221 -2.830 1.271; H -2.725 -2.221 0.675; H -1.464 -3.153 0.720; O -2.359 1.285 2.542; H -2.028 0.396 2.817; H -1.669 1.624 1.951; O -3.882 -4.983 1.504; H -3.283 -4.193 1.475; H -4.515 -4.796 2.214; O -0.788 -2.698 -2.803; H -1.647 -2.695 -3.315; H -0.079 -2.693 -3.465; O -3.127 -2.365 -4.064; H -3.839 -2.508 -3.398; H -3.028 -1.387 -4.115; O -1.353 -1.199 3.222; H -1.583 -1.582 4.081; H -1.662 -1.847 2.530"}, {"species": "[Au(C₃H₄N₂)(OH)]", "spin": "singlet", "coordination_number": 2, "shape": "linear", "opposite_each_other": ["OH and ring N of C₃H₄N₂"], "bonds_to_the_centre": [{"donor": "ring N of C₃H₄N₂", "B3LYP-D4_lengths_Å": [2.029], "ωB97M-V_bond_orders": [0.39]}, {"donor": "OH", "B3LYP-D4_lengths_Å": [2.007], "ωB97M-V_bond_orders": [0.43]}], "ωB97M-V_charges_e": {"Au": 0.47, "C₃H₄N₂": 0.23, "OH": -0.7}, "the_ligands'_movable_protons_are_on": {"ring N": 1}, "most_positive_proton": {"on": "N", "ωB97M-V_charge_e": 0.381, "B3LYP-D4_bond_length_Å": 1.019}, "ωB97M-V_levels_eV": {"highest filled": -9.494, "lowest empty": 1.089}, "ωB97M-V_dipole_D": 11.43, "ωB97M-V_SMD_solvation_energy_kJ_per_mol": -81.9, "CCSD_T1_diagnostic": 0.0147, "B3LYP-D4_zero_point_energy_kJ_per_mol": 225.0, "symmetry_number": 1, "searched": {"relaxations by the learned potential": 176, "constitutions ranked by DFT": 6, "forms that DFT began to relax": 9}, "B3LYP-D4_harmonic_wavenumbers_cm⁻¹": "80 82 107 204 250 262 533 565 624 670 774 842 890 919 934 966 1054 1078 1142 1207 1294 1399 1448 1521 1567 3266 3274 3285 3599 3785", "B3LYP-D4_atoms_Å": "Au 0.000 0.000 0.000; C -3.734 0.436 1.821; C -3.365 1.775 1.883; C -2.090 1.831 1.297; N -1.713 0.605 0.904; N -2.721 -0.228 1.230; H -4.629 -0.089 2.148; H -3.940 2.599 2.297; H -1.431 2.682 1.139; O 1.671 -0.571 -0.954; H 2.346 -0.750 -0.281; H -2.654 -1.224 1.025", "its_clusters_with_outer_waters": [{"hydrogen_bonds_given_to_the_outer_waters": 2, "hydrogen_bonds_taken_from_them": 2, "ωB97M-V_charge_on_them_e": -0.08, "B3LYP-D4_bonds_to_the_centre_Å": {"ring N of C₃H₄N₂": [2.021], "OH": [2.015]}, "ωB97M-V_chemical_potential_less_that_with_no_outer_waters_kJ_per_mol": 3.4}], "the_first_cluster's_B3LYP-D4_atoms_Å": "Au 0.000 0.000 0.000; C -4.115 0.146 -0.321; C -3.936 1.515 -0.500; C -2.548 1.714 -0.424; N -1.936 0.539 -0.213; N -2.899 -0.403 -0.153; H -5.012 -0.470 -0.302; H -4.704 2.266 -0.663; H -1.966 2.629 -0.510; O 1.871 -0.723 0.184; H 2.183 -0.620 1.109; H -2.622 -1.394 0.013; O 4.705 -3.396 -0.036; H 5.646 -3.529 -0.223; H 4.440 -2.618 -0.592; O 0.052 -0.556 3.528; H -0.280 -0.002 2.804; H 1.014 -0.654 3.330; O 3.009 -5.136 3.630; H 2.141 -5.040 3.157; H 2.795 -5.044 4.571; O -0.834 -6.880 1.453; H -1.267 -7.307 2.207; H -1.565 -6.430 0.957; O 0.709 -4.749 2.260; H 0.186 -5.543 1.986; H 0.887 -4.253 1.424; O 3.871 -1.208 -1.452; H 3.085 -0.965 -0.877; H 3.494 -1.444 -2.313; O -2.713 -5.505 0.006; H -3.614 -5.566 0.357; H -2.449 -4.559 0.137; O 0.989 -3.267 -0.040; H 1.389 -2.355 0.043; H 1.427 -3.681 -0.798; O -1.259 -2.963 3.066; H -0.786 -2.118 3.257; H -0.542 -3.620 2.906; O 4.292 -2.885 2.656; H 4.439 -3.072 1.697; H 3.859 -3.694 3.019; O -1.826 -2.940 0.400; H -1.709 -2.900 1.386; H -0.900 -3.003 0.075; O 2.724 -0.727 2.865; H 3.282 -0.011 3.201; H 3.310 -1.536 2.826"}], "run_times": ["a search by a learned potential (OrbMol-v2, with a cheap continuum), with single points and forces by B3LYP-D4 in C-PCM water in PySCF, 2 runs (15 to 16 atoms): 195 to 226 s each on 8 vCPUs (AMD EPYC).", "relaxation of the likeliest forms by B3LYP-D4 in C-PCM water, in PySCF, 2 runs (15 to 16 atoms): 284 to 288 s each on 8 vCPUs (AMD EPYC).", "a search by a learned potential (OrbMol-v2, with a cheap continuum), with single points by B3LYP-D4 in C-PCM water in PySCF (3 atoms): 18 s on 8 vCPUs (AMD EPYC).", "relaxation of the likeliest forms by B3LYP-D4 in C-PCM water, in PySCF (3 atoms): 17 s on 4 vCPUs (AMD EPYC).", "vibrations by B3LYP-D4 in C-PCM water, in PySCF, 3 runs (3 to 13 atoms): 5 to 317 s each on 4 vCPUs (AMD EPYC).", "def2-TZVPD single points in PySCF, in four functionals in SMD water, and in ωB97M-V also in C-PCM and a vacuum, 5 runs (3 to 13 atoms): 11 to 220 s each on 4 vCPUs (AMD EPYC).", "a search for forms with more bound waters by a learned potential (OrbMol-v2, with a cheap continuum), with single points by B3LYP-D4 in C-PCM water in PySCF, 2 runs (15 to 16 atoms): 43 s each on 8 vCPUs (AMD EPYC).", "a search of outer waters by a learned potential (OrbMol-v2, with a cheap continuum), 2 runs (48 to 49 atoms): 755 to 1,319 s each on 32 vCPUs (AMD EPYC).", "relaxation with outer waters by B3LYP-D4 in C-PCM water, in PySCF, 2 runs (48 to 49 atoms): 615 to 661 s each on 16 vCPUs (AMD EPYC, Intel Xeon).", "vibrations with outer waters by B3LYP-D4 in C-PCM water, in PySCF, 4 runs (48 to 49 atoms): 1,134 to 1,514 s each on 32 vCPUs (AMD EPYC, Intel Xeon).", "def2-TZVPD single points in PySCF, in three functionals in SMD water, 2 runs (48 to 49 atoms): 776 to 1,079 s each on 16 vCPUs (AMD EPYC, Intel Xeon)."]}